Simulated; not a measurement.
{"formula": "InSb2Se", "space_group": "C2/m", "property": "band gap", "method": {"name": "HSE06, without phonons or spin–orbit coupling, but for the values that name the coupling", "program": "dft"}, "notes": ["HSE06's band edges were sought on its k-mesh, at points where the ground state's bands lie at or near their edges, and where its own levels pointed to a narrower gap. So a place that symmetry doesn't fix is usually taken from those bands, and is only rough.", "The change that spin–orbit coupling makes to the gap is from HSE06 made self-consistent with it.", "Coordinates of k are in the reciprocal axes of the conventional cell."], "caution": "The crystal's structure or ground state is in some doubt; see the notes after the results.", "values": {"band_gap_eV": 0.21, "gap_type": "indirect", "valence_top_at": "near k = (0.02, 0.08, 0.48)", "conduction_bottom_at": "zone-boundary point k = (1, 0, −0.5)", "least_direct_gap_eV": 0.82, "least_direct_gap_at": "zone-boundary point k = (1, 0, −0.5)", "band_gap_with_spin_orbit_eV": 0.17, "least_direct_gap_with_spin_orbit_eV": 0.75}, "structure": {"cell": {"a": 14.189, "b": 4.156, "c": 9.958, "beta": 121.7}, "sites": [["In", "4i", 0.1272, 0, 0.3783], ["Sb", "4i", 0.1038, 0, 0.8518], ["Sb", "4i", 0.3851, 0, 0.9432], ["Se", "4i", 0.3334, 0, 0.4295]], "relaxed_in": "r²SCAN+rVV10", "starting_structure": "a calculated one from the Alexandria database"}, "ground_state": {"method": "r²SCAN+rVV10", "program": "dft", "energy_above_hull_meV_per_atom": 63, "band_gap_eV": 0.0, "band_gap_with_spin_orbit_eV": 0.0, "magnetic_order": "none"}, "notes_on_the_results": {"notes": ["The remaining notes are on the crystal's structure and ground state.", "The crystal's relaxation moved far from the starting structure.", "The crystal's relaxation began in space group P-1 with 8 atoms in the primitive cell, and ended within 0.03 Å of the higher symmetry of space group C2/m.", "The ground state's bands, in r²SCAN+rVV10, touch or overlap only slightly, and that functional can close a real gap."], "on_the_method": {"known_error": "In our tests on 27 semiconductors to which it gave under 1 eV, HSE06 missed the measured gap by 0.2 eV on average."}}, "run_times": {"this_property": ["HSE06 single point with band energies, 6 runs (8 atoms): from 14 s (20 k-points, bands at 9 k-points) to 35 s (48 k-points, bands at 9 k-points) on 16 vCPUs, summing to 2.6 min.", "HSE06+SOC single point with band energies, 2 runs (8 atoms, 48 k-points): 1.9 min (bands at 2 k-points) and 2.0 min (bands at 7 k-points) on 32 vCPUs (AMD EPYC).", "Together these used 2.8 vCPU-hours."]}}